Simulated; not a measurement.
{"formula": "La6AgSi2", "space_group": "Immm", "property": "orbital make-up of the electronic states", "method": {"name": "r²SCAN, with Löwdin's projections of the states", "program": "our DFT code", "known_error": "In our tests on 61 crystals, our DFT code and VASP agreed within 0.05 eV on a centre and 1 point on a share nine times in ten, but another choice of orbitals often changes a share by 10 to 60% of itself, and typically moves a centre by 0.1 eV, or by 0.3 for an early metal's d and 0.7 for a metal's p."}, "notes": ["Our DFT code projects the states on free atoms' orbitals, made orthogonal by Löwdin's method, and our own script averages over energy, so counts and shares are approximate.", "A shell's centre is the mean energy of the middle 80% of its filled states, over all its element's atoms, and its marks are the means around their 10% and 90% points. Its count includes its share of the bonds, so a formally empty shell has one too.", "Energies are from the Fermi level, and states are counted down to −12 eV, or −17 for La 5d and Si 3p. A shell may have gaps between its marks, so its centre is a mean and needn't be a level. Weight in a distant band can pull a mark far out, and the centre too.", "Densities of states are of both spins, and are converged to about 5%, except beside narrow peaks and in dips. Those at the Fermi level are averaged over about 0.1 eV, so beside a steep edge they take in its tail.", "The rest of the states lies in shells that aren't named, such as most elements' outer s, or in no orbital, as between the atoms. Most metals' empty p shells aren't projected on, so their neighbours' counts and shares take in part of that weight.", "The d shell of La is wide enough to take in part of the neighbours' states, so its weight in the filled states and at the Fermi level can be too high.", "The f shell of La is empty in the free atom, so its count is mixed in from other states, and its weight in the filled states and at the Fermi level depends much on the projection."], "caution": "The crystal's structure or ground state is in some doubt; see the notes after the results.", "values": {"filled_shells": {"La 5d": {"electrons_per_atom": 2.2, "centre_eV": -1.32, "lower_mark_eV": -4.2, "upper_mark_eV": -0.2}, "La 4f": {"electrons_per_atom": 0.1, "centre_eV": -1.1, "lower_mark_eV": -3.7, "upper_mark_eV": -0.2}, "Ag 4d": {"electrons_per_atom": 9.7, "centre_eV": -4.86, "lower_mark_eV": -5.0, "upper_mark_eV": -4.7}, "Si 3p": {"electrons_per_atom": 2.9, "centre_eV": -2.02, "lower_mark_eV": -3.5, "upper_mark_eV": -0.8}}, "states_at_the_fermi_level_per_eV_per_atom": 0.95, "mean_states_per_eV_per_atom_in_ranges_from_the_fermi_level": {"−1.5 to 0 eV": 0.89, "−0.3 to 0 eV": 0.89, "0 to 0.3 eV": 1.01, "0 to 1.5 eV": 1.34}, "shares_at_the_fermi_level_percent": {"La 5d": 75, "La 4f": 6, "Si 3p": 5, "Ag 4d": 1, "the rest": 12}, "states_at_the_fermi_level_per_eV_per_atom_of_its_element": {"La 5d": 1.07, "La 4f": 0.091, "Ag 4d": 0.1, "Si 3p": 0.22}}, "structure": {"cell": {"a": 10.186, "b": 10.445, "c": 10.495}, "sites": [["La", "8l", 0, 0.195, 0.2554], ["La", "8m", 0.3028, 0, 0.333], ["La", "8n", 0.2656, 0.1682, 0], ["Ag", "2a", 0, 0, 0], ["Ag", "2c", 0.5, 0.5, 0], ["Si", "4g", 0, 0.3411, 0], ["Si", "4j", 0.5, 0, 0.1137]], "relaxed_in": "r²SCAN", "starting_structure": "a calculated one from the Alexandria database"}, "ground_state": {"method": "r²SCAN", "program": "our DFT code", "energy_above_hull_meV_per_atom": 31, "magnetic_order": "ferromagnetic", "kind_of_order_is_decided_in_this_method": false}, "notes_on_the_results": {"notes": ["Within 1.5 eV of the Fermi level the density of states, per eV and atom and averaged over about 0.1 eV, is highest (2.19) at the upper end of that range. Within 1.5 eV of the Fermi level it is lowest (0.72) at −1.30 eV.", "The remaining notes are on the crystal's structure and ground state.", "The magnetic order is undecided, since a rougher run with opposed spins, which are slight within the atomic spheres, ended near or below parallel spins and wasn't followed up. DFT often gives a metal weak moments that the real one lacks, so this one's may not be real."]}, "run_times": {"this_property": ["Our DFT code, r²SCAN single point with density of states (18 atoms, 5×5×5 k-mesh, 9×9×9 k-mesh for the density of states, spin-polarised): 3.6 min on 16 vCPUs (AMD EPYC)."]}}